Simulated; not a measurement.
{"formula": "V6W2Al", "space_group": "C2/m", "property": "electric field gradients and quadrupole couplings", "method": {"name": "r²SCAN", "program": "dft", "known_error": "In our tests on 74 crystals, none a known magnet or with a U, 83 quadrupole couplings lay typically 10% from the measured ones, but small ones can be far off, and in four salts with nearly degenerate d orbitals Fe's Mössbauer splittings were mostly 1.6 to 3 times too large."}, "notes": ["The gradients are for atoms at rest. Vzz is the tensor's principal value of largest size. A coupling is the size of eQVzz/h, for the isotope's tabulated quadrupole moment Q (Stone, IAEA, INDC(NDS)-0833, 2021). A site's number counts its element's sites in the structure's order.", "Spin–orbit coupling is left out, which can move the gradients at and beside W. In our tests it moved some heavy elements' by next to nothing, and Bi's in Bi₂Se₃ by over half.", "We haven't compared a gradient at W with measurement, so the known error doesn't cover it.", "The gradients are those of the magnetic state, whose order, uneven filling of the orbitals or slight distortion can give a site a gradient or an asymmetry that the structure's symmetry forbids. Where it makes a site's atoms differ, the largest is given. An NQR line leaves out the hyperfine field of that order, which would split it."], "caution": "Some of these results are doubtful; see the notes after them.", "values": {"sites": {"V1": {"Vzz_1e21_V_per_m2": 1.91, "asymmetry": 0.57, "isotope": "51V", "quadrupole_coupling_size_MHz": 2.41, "highest_NQR_line_MHz": 0.498}, "V2": {"Vzz_1e21_V_per_m2": -2.08, "asymmetry": 0.7, "isotope": "51V", "quadrupole_coupling_size_MHz": 2.61, "highest_NQR_line_MHz": 0.531}, "V3": {"Vzz_1e21_V_per_m2": 0.77, "asymmetry": 0.96, "isotope": "51V", "quadrupole_coupling_size_MHz": 0.974, "highest_NQR_line_MHz": 0.188}, "W": {"Vzz_1e21_V_per_m2": 11.4, "asymmetry": 0.26}, "Al": {"Vzz_1e21_V_per_m2": -0.4, "asymmetry": 0.23, "Vzz_axis": "towards a neighbouring W", "isotope": "27Al", "quadrupole_coupling_size_MHz": 1.41, "highest_NQR_line_MHz": 0.419}}}, "structure": {"cell": {"a": 12.439, "b": 4.333, "c": 5.015, "beta": 110.42}, "sites": [["V", "4i", 0.2264, 0, 0.1127], ["V", "4i", 0.337, 0, 0.6727], ["V", "4i", 0.4422, 0, 0.2322], ["W", "4i", 0.1144, 0, 0.564], ["Al", "2a", 0, 0, 0]], "relaxed_in": "r²SCAN", "starting_structure": "a calculated one from the Alexandria database"}, "ground_state": {"method": "r²SCAN", "program": "dft", "energy_above_hull_meV_per_atom": 93, "magnetic_order": "antiferromagnetic", "kind_of_order_is_decided_in_this_method": false}, "notes_on_the_results": {"notes": ["By Löwdin's projections, Al's p orbital along the axis of Vzz holds 0.92 electrons, and the two across it 0.93 each on average. These counts move charge from anions to cations, so they compare only between sites with like neighbours, and to about 0.03 electron. In our tests an imbalance of under 0.2 electron followed the gradient poorly.", "At V1, V2, V3 and W, a coarser mesh of k-points may change the gradient by up to a quarter, or by 0.04 × 10²¹ V/m² where it is small.", "Where the asymmetry is near 1, Vzz's sign and axis say little.", "The remaining notes are on the crystal's structure and ground state.", "The magnetic order is undecided, since the lowest states are too close to rank with confidence. DFT often gives a metal weak moments that the real one lacks, so this one's may not be real."]}, "run_times": {"this_property": ["r²SCAN single point with electric field gradients, 2 runs (9 atoms, spin-polarised): 5.7 min (1,625 k-points) and 6.3 min (3,360 k-points) on 16 vCPUs (AMD EPYC).", "r²SCAN single point (9 atoms, 800 k-points, spin-polarised): 2.7 min on 16 vCPUs (AMD EPYC).", "Together these used 3.9 vCPU-hours."]}}